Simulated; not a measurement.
{"formula": "NiPt", "space_group": "C2/m", "property": "orbital make-up of the electronic states", "method": {"name": "r²SCAN, with Löwdin's projections of the states", "program": "our DFT code", "known_error": "In our tests on 61 crystals, our DFT code and VASP agreed within 0.05 eV on a centre and 1 point on a share nine times in ten, but another choice of orbitals often changes a share by 10 to 60% of itself, and typically moves a centre by 0.1 eV, or by 0.3 for an early metal's d and 0.7 for a metal's p."}, "notes": ["Our DFT code projects the states on free atoms' orbitals, made orthogonal by Löwdin's method, and our own script averages over energy, so counts and shares are approximate.", "A shell's centre is the mean energy of the middle 80% of its filled states, over all its element's atoms, and its marks are the means around their 10% and 90% points. Its count includes its share of the bonds, so a formally empty shell has one too.", "Energies are from the Fermi level, and states are counted down to −12 eV. A shell may have gaps between its marks, so its centre is a mean and needn't be a level. Weight in a distant band can pull a mark far out, and the centre too.", "Densities of states are of both spins, and are converged to about 5%, except beside narrow peaks and in dips. Those at the Fermi level are averaged over about 0.1 eV, so beside a steep edge they take in its tail.", "The rest of the states lies in shells that aren't named, such as most elements' outer s, or in no orbital, as between the atoms. Most metals' empty p shells aren't projected on, so their neighbours' counts and shares take in part of that weight.", "These states are calculated without spin–orbit coupling, which would split Pt 5d.", "The remaining notes are on the crystal's structure and ground state.", "r²SCAN can give a metal moments that are too large, or that the real one lacks, and can choose the wrong order."], "caution": "The crystal's structure or ground state is in some doubt; see the notes after the results.", "structure": {"cell": {"a": 8.835, "b": 2.71, "c": 4.486, "beta": 101.94}, "sites": [["Ni", "4i", 0.1308, 0, 0.3702], ["Pt", "4i", 0.3803, 0, 0.146]], "relaxed_in": "r²SCAN", "starting_structure": "a calculated one from the Alexandria database"}, "values": {"filled_shells": {"Ni 3d": {"electrons_per_atom": 8.7, "centre_eV": -2.12, "lower_mark_eV": -4.4, "upper_mark_eV": -0.6}, "Pt 5d": {"electrons_per_atom": 9.0, "centre_eV": -3.74, "lower_mark_eV": -6.1, "upper_mark_eV": -1.0}}, "states_at_the_fermi_level_per_eV_per_atom": 0.97, "mean_states_per_eV_per_atom_in_ranges_from_the_fermi_level": {"−1.5 to 0 eV": 1.59, "−0.3 to 0 eV": 1.02, "0 to 0.3 eV": 1.06, "0 to 1.5 eV": 0.63}, "shares_at_the_fermi_level_percent": {"Ni 3d": 62, "Pt 5d": 30, "the rest": 8}, "states_at_the_fermi_level_per_eV_per_atom_of_its_element": {"Ni 3d": 1.21, "Pt 5d": 0.58}}, "ground_state": {"method": "r²SCAN", "program": "our DFT code", "energy_above_hull_meV_per_atom": 35, "magnetic_order": "ferromagnetic"}, "notes_on_the_results": {"notes": ["Within 1.5 eV of the Fermi level the density of states, per eV and atom and averaged over about 0.1 eV, is highest (2.19) at the lower end of that range. Within 1.5 eV of the Fermi level it is lowest (0.26) at the upper end of that range.", "The remaining notes are on the crystal's structure and ground state.", "The crystal's relaxation began in space group Imma with 4 atoms in the primitive cell, and didn't keep that symmetry.", "The crystal lies 35 meV per atom above another structure of this formula, one from the Materials Project in space group P4/mmm."]}, "run_times": {"this_property": ["Our DFT code, r²SCAN single point with density of states (8 atoms, 784 k-points, 5,000-point k-mesh for the density of states, spin-polarised): 94 s on 16 vCPUs (AMD EPYC)."]}}